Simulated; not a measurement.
{"formula": "Ag6PtCl12", "space_group": "R-3", "property": "electric field gradients and quadrupole couplings", "method": {"name": "r²SCAN+rVV10", "program": "dft", "known_error": "In our tests on 74 crystals, 83 quadrupole couplings of various elements lay typically 10% from the measured ones, and within 25% four times in five, though small ones can be far off."}, "notes": ["The gradients are for atoms at rest. Vzz is the tensor's principal value of largest size. A coupling is the size of eQVzz/h, for the isotope's tabulated quadrupole moment Q (Stone, IAEA, INDC(NDS)-0833, 2021). A site's number counts its element's sites in the structure's order.", "Spin–orbit coupling is left out, which can move the gradients at and beside Pt. In our tests it moved some heavy elements' by next to nothing, and Bi's in Bi₂Se₃ by over half."], "caution": "Some of these results are doubtful; see the notes after them.", "structure": {"cell": {"a": 11.246, "c": 11.749}, "sites": [["Ag", "18f", 0.0261, 0.2606, 0.6412], ["Pt", "3a", 0, 0, 0], ["Cl", "18f", 0.0115, 0.2012, 0.3848], ["Cl", "18f", 0.0299, 0.182, 0.8849]], "relaxed_in": "r²SCAN+rVV10", "starting_structure": "a calculated one from the Alexandria database"}, "values": {"sites": {"Ag": {"Vzz_1e21_V_per_m2": 4.13, "asymmetry": 0.77}, "Pt": {"Vzz_1e21_V_per_m2": null}, "Cl1": {"Vzz_1e21_V_per_m2": 11.2, "asymmetry": 0.91, "Vzz_axis": "at 17° to its shortest bond (to Ag)", "isotope": "35Cl", "quadrupole_coupling_size_MHz": 22.1, "highest_NQR_line_MHz": 12.5}, "Cl2": {"Vzz_1e21_V_per_m2": 25.5, "asymmetry": 0.25, "Vzz_axis": "towards a neighbouring Pt", "isotope": "35Cl", "quadrupole_coupling_size_MHz": 50.4, "highest_NQR_line_MHz": 25.5}}}, "ground_state": {"method": "r²SCAN+rVV10", "program": "dft", "energy_above_hull_meV_per_atom": 21, "magnetic_order": "none"}, "notes_on_the_results": {"notes": ["In 10²¹ V/m², Vzz comes out as −0.52 (asymmetry 0.00) at Pt. That isn't given as a value, since it's what is left of large parts that cancel, on which our codes have disagreed.", "By Löwdin's projections, Cl1's p orbital along the axis of Vzz holds 1.73 electrons, and the two across it 1.89 each on average; Cl2's p orbital along the axis of Vzz holds 1.53 electrons, and the two across it 1.93 each on average. These counts move charge from anions to cations, so they compare only between sites with like neighbours, and to about 0.03 electron. In our tests such counts followed large changes of a gradient, but not always those of about 10%.", "At Ag, a coarser mesh of k-points may change the gradient by up to a quarter, or by 0.04 × 10²¹ V/m² where it is small.", "Where the asymmetry is near 1, Vzz's sign and axis say little.", "The remaining notes are on the crystal's structure and ground state.", "The crystal's strongest bonds, judged by their lengths, formed layers before its relaxation, and now form a three-dimensional network.", "The ground state's Fermi level lies about 0.2 eV below a gap of about 1.0 eV, with 2 holes between them for every 19 atoms.", "In our runs, under 1% of the halogen-rich crystals that began from a measured structure were metals without moments. So the real crystal may distort, split its valences or take moments, and have a gap, though HSE06 seldom opened one in such a metal's own structure."]}, "run_times": {"this_property": ["r²SCAN+rVV10 single point with electric field gradients, 2 runs (19 atoms): 21 s (250 k-points) and 24 s (540 k-points) on 16 vCPUs (Intel Xeon).", "r²SCAN+rVV10 single point (19 atoms, 250 k-points): 33 s on 16 vCPUs (Intel Xeon).", "Together these used 21 vCPU-minutes."]}}